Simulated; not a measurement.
{"formula": "Ca3NiSn4", "space_group": "Pmmn", "property": "plasma frequency and Fermi velocity", "method": {"name": "r²SCAN", "program": "The DFT code and BoltzTraP2 26.3.1", "known_error": "In our tests on 28 metals, its plasma frequencies missed the measured ones by 13% in the median and were mostly too high, most of all in the magnets Fe and FeSn, at 1.7 and 2.6 times the measured."}, "notes": ["BoltzTraP2 interpolated the bands from 616 irreducible k-points. The sums over the Fermi surface are at 300 K, without spin–orbit coupling. The plasma frequency is Drude's, unscreened. All electrons are taken to have one mean free path λ, which isn't calculated. Correlations that make electrons heavier are left out."], "structure": {"origin_choice": 2, "cell": {"a": 6.02, "b": 11.258, "c": 6.172}, "sites": [["Ca", "2a", 0.25, 0.25, 0.0439], ["Ca", "4e", 0.25, 0.5101, 0.6614], ["Ni", "2b", 0.25, 0.75, 0.8267], ["Sn", "4e", 0.25, 0.6004, 0.1441], ["Sn", "4f", 0.0074, 0.25, 0.5123]], "relaxed_in": "r²SCAN", "starting_structure": "a calculated one from the Alexandria database"}, "values": {"plasma_frequency_eV": 2.9, "rms_fermi_velocity_1e5_m_per_s": 4.05, "resistivity_times_mean_free_path_1e-16_ohm_m2": 26.1, "lowest_plasma_frequency_eV": 2.59, "highest_plasma_frequency_eV": 3.27, "resistivity_times_mean_free_path_along_best_axis_1e-16_ohm_m2": 23.3, "resistivity_times_mean_free_path_along_worst_axis_1e-16_ohm_m2": 30.8}, "ground_state": {"method": "r²SCAN", "program": "dft", "energy_above_hull_meV_per_atom": 125, "magnetic_order": "none"}, "notes_on_the_results": {"notes": ["The plasma frequency is 3.27 eV along a, 2.81 along b and 2.59 along c, with a root mean square of 2.90. On their own k-mesh, these sums have 0.51 states per eV and atom at the Fermi level.", "The resistivity times λ is 23.3 × 10⁻¹⁶ Ω m² along a, 25.3 along b and 30.8 along c, with a harmonic mean of 26.1."]}, "run_times": {"this_property": ["r²SCAN single point with band energies, 7 runs (16 atoms, 120 k-points): from 15 s (bands at 42 k-points) to 60 s (bands at 320 k-points) on 16 vCPUs (Intel Xeon), summing to 5.1 min.", "BoltzTraP2, band interpolation and Boltzmann transport, 4 runs (16 atoms, 8 bands): from 2 s (42 irreducible k-points) to 4 s (616 irreducible k-points) on 4 vCPUs (AMD EPYC), summing to 11 s.", "Together these used 82 vCPU-minutes."]}}